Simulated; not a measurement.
{"formula": "C16H14CuIN2S3", "space_group": "P-1", "property": "refractive index and optical absorption", "method": {"name": "r²SCAN+rVV10 by independent particles, moved to HSE06's gap, without excitons, local fields, phonons or spin–orbit coupling", "program": "dft", "known_error": "In our tests on 54 crystals with direct gaps over 1.2 eV, it missed the refractive index measured below the gap by 3% on average, while Abbe numbers were about a quarter too high, and absorption near the edge was often only half the measured."}, "notes": ["Local fields would lower the index and the absorption most for light polarised perpendicular to its chains. If p, d or f levels of I form a band edge, spin–orbit coupling mixes them, which can brighten a weak or forbidden transition, though not one that parity forbids, and can shrink the spread between polarisations.", "The onsets share the error of HSE06's gap. In our tests on 80 compounds of Cu or Ag, HSE06 missed the measured gap by 0.35 eV on average, and was usually too narrow.", "Coordinates of k are in the reciprocal axes of the conventional cell.", "The remaining notes are on the crystal's structure and ground state.", "r²SCAN binds monovalent Cu in halides too weakly against divalent Cu and the metal, by 0.3 to 0.5 eV for each Cu atom in our tests against measurement. So it makes the real CuCl, CuBr and CuI unstable, and halides with less Cu too stable.", "r²SCAN+rVV10 puts Cu's and Ag's filled d levels too high, so such a compound's gap is typically 0.6 to 1.1 eV too narrow, and can close."], "caution": "Some of these results are doubtful; see the notes after them.", "structure": {"cell": {"a": 8.14, "b": 10.329, "c": 11.171, "alpha": 74.34, "beta": 73.54, "gamma": 80.7}, "sites": [["N", "2i", 0.1749, 0.2622, 0.142], ["N", "2i", 0.2238, 0.5531, 0.7588], ["H", "2i", -0.0113, 0.1347, 0.1721], ["H", "2i", 0.0637, 0.3458, 0.6554], ["H", "2i", 0.1681, 0.1654, 0.8462], ["H", "2i", 0.1716, 0.6912, 0.5993], ["H", "2i", 0.178, 0.9241, 0.2019], ["H", "2i", 0.2038, 0.1995, 0.389], ["H", "2i", 0.2233, 0.9912, 0.8933], ["H", "2i", 0.2817, 0.344, 0.6453], ["H", "2i", 0.3033, 0.847, 0.7118], ["H", "2i", 0.3045, 0.4079, 0.9031], ["H", "2i", 0.3835, 0.3682, 0.1121], ["H", "2i", 0.3866, 0.5945, 0.2076], ["H", "2i", 0.4069, 0.8285, 0.8727], ["H", "2i", 0.4726, 0.7042, 0.4749], ["Cu", "2i", 0.005, 0.421, 0.1198], ["C", "2i", 0.123, 0.138, 0.1658], ["C", "2i", 0.1928, 0.3227, 0.5972], ["C", "2i", 0.222, 0.1787, 0.5861], ["C", "2i", 0.2227, 0.1373, 0.4794], ["C", "2i", 0.23, 0.0203, 0.1815], ["C", "2i", 0.2522, 0.0676, 0.6889], ["C", "2i", 0.2575, 0.0816, 0.8172], ["C", "2i", 0.2772, 0.9466, 0.6545], ["C", "2i", 0.2736, 0.6304, 0.6397], ["C", "2i", 0.3424, 0.268, 0.1318], ["C", "2i", 0.348, 0.4727, 0.8084], ["C", "2i", 0.405, 0.0272, 0.1689], ["C", "2i", 0.4277, 0.4421, 0.3755], ["C", "2i", 0.4439, 0.6371, 0.5697], ["C", "2i", 0.46, 0.1555, 0.1432], ["C", "2i", 0.4799, 0.5285, 0.2539], ["S", "2i", 0.2073, 0.4465, 0.4464], ["S", "2i", 0.2621, 0.9664, 0.5014], ["S", "2i", 0.4653, 0.1249, 0.8197], ["I", "2i", 0.1339, 0.6532, 0.0545]], "relaxed_in": "r²SCAN+rVV10", "starting_structure": "a measured one from the Crystallography Open Database"}, "values": {"refractive_index_at_long_wavelengths": 1.91, "electronic_permittivity": 3.64, "refractive_index_at_589_nm": 1.98, "refractive_index_at_589_nm_by_polarisation": {"at 12° from c": 1.87, "at 46° from b": 1.96, "at 43° from a": 2.11}, "birefringence_at_long_wavelengths": 0.182, "birefringence_at_589_nm": 0.236, "abbe_number": 14, "onset_of_direct_absorption_at_1_per_μm_eV": 3.08, "onset_above_band_gap_eV": 0.09, "onset_of_direct_absorption_at_10_per_μm_eV": 3.47, "direct_absorption_at_589_nm_per_μm": 0, "efficiency_of_an_ideal_solar_cell_0.5_μm_thick_by_direct_absorption_percent": 3.5}, "ground_state": {"method": "r²SCAN+rVV10", "program": "dft", "energy_above_hull_meV_per_atom": 220, "magnetic_order": "none"}, "notes_on_the_results": {"notes": ["Every transition is moved up by 1.12 eV, which makes the least direct gap 3.06 eV, as in HSE06. The band gap in HSE06 is 2.99 eV, and without phonons nothing is absorbed between the two.", "The transition across r²SCAN+rVV10's least direct gap, at a point near k = (0.21, 0.12, −0.38), is weak: its Kane energy 2|p|²/m is 0.02 eV, as a mean over polarisations. The first transition at that point whose mean Kane energy is 1 eV or more lies 1.84 eV higher.", "Some polarisation reaches 1 per μm at 3.06 eV, and at 3.23 eV all of them do, a spread of 0.17 eV. The first polarisation lies at 26° from a and the last at 13° from c, 89° apart.", "Up to 10 eV, the mean ε₂, smoothed by 0.1 eV, has peaks of 1.4 at 3.7 eV, 3.1 at 5.0 eV, 4.2 at 6.2 eV and 2.9 at 8.4 eV.", "Sunlight (AM1.5G) offers 1.9 mA/cm² above the band gap of 2.99 eV, of which a film 500 nm thick on a mirror, with no reflection at its front, absorbs 1.4 by direct transitions. With only the radiative loss of a perfect absorber with that gap, a film's efficiency would be 3.5%.", "Spin–orbit coupling, which is left out, narrows the least direct gap by 0.06 eV, and may move the onsets by as much.", "The remaining notes are on the crystal's structure and ground state.", "Its volume ends 6% smaller than in the measured structure from which it began. The calculation leaves out thermal and zero-point expansion."]}, "run_times": {"this_property": ["HSE06 single point with band energies (74 atoms, 8 k-points, bands at 5 k-points): 39 s on 32 vCPUs (AMD EPYC).", "r²SCAN+rVV10 single point with independent-particle optics (74 atoms, 24 k-points, 12-point k-mesh for the optics, 338 bands, k·p interpolation between the k-points): 73 s on 16 vCPUs (AMD EPYC).", "r²SCAN+rVV10 single point with independent-particle optics (74 atoms, 24 k-points, 1 k-point for the optics, 99 empty bands): 64 s on 16 vCPUs (AMD EPYC).", "Together these used 57 vCPU-minutes."]}}